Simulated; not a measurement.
{"formula": "Ba6PtZn", "space_group": "P-31c", "property": "Bader charges", "method": {"name": "r²SCAN, with Bader's analysis of the density", "program": "our DFT code", "known_error": "In our tests on over 100 crystals, our DFT code's and VASP's mean charges of an element differed by 0.01 e in the median, and by about 0.3 e at most, in perchlorates, where our DFT code's match a calculation with all the electrons."}, "notes": ["A Bader charge is not an oxidation state: in a salt it's usually smaller, and in an alloy it also counts how the atoms share the space.", "Our own script averages the atoms' charges, and gives any maximum of the density on a bond between two like atoms of a non-metal or metalloid to those atoms.", "The values leave out spin–orbit coupling.", "The remaining notes are on the crystal's structure and ground state.", "r²SCAN can give a metal moments that are too large, or that the real one lacks, and can choose the wrong order."], "caution": "Some of these results are doubtful; see the notes after them.", "values": {"mean_charges_e": null}, "structure": {"cell": {"a": 8.004, "c": 15.318}, "sites": [["Ba", "12i", 0.0027, 0.3199, 0.6202], ["Pt", "2b", 0, 0, 0], ["Zn", "2c", "1/3", "2/3", 0.25]], "relaxed_in": "r²SCAN", "starting_structure": "a calculated one from the Alexandria database"}, "ground_state": {"method": "r²SCAN", "program": "our DFT code", "energy_above_hull_meV_per_atom": 40, "magnetic_order": "ferromagnetic", "kind_of_order_is_decided_in_this_method": false}, "notes_on_the_results": {"notes": ["A run for this analysis departs from the ground state's: a moment differs by 0.19 μB. So one of the two isn't converged, or they are in different states. For that reason its figures, which follow, don't count as the crystal's values.", "Bader charges, in e, as each element's mean: Ba +0.65, Pt −2.10 and Zn −1.80.", "The atoms' regions have mean volumes, in Å³, of: Ba 52.3, Pt 50.5 and Zn 61.0.", "The remaining notes are on the crystal's structure and ground state.", "The magnetic order is undecided, since no order with opposed spins was tried."]}, "run_times": {"this_property": ["Our DFT code, r²SCAN single point with Bader charges, 2 runs (16 atoms, 144 k-points, spin-polarised): 1.9 to 3.2 min each on 16 vCPUs."]}}